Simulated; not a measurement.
{"formula": "ZnMnGeO4", "space_group": "Pnma", "property": "orbital make-up of the electronic states", "method": {"name": "r²SCAN+U (U = 1.7 eV on Mn), with Löwdin's projections of the states", "program": "our DFT code", "known_error": "In our tests on eleven compounds of Cr to Ni, VASP's U, which acts on other orbitals than our DFT code's, gave the d states 1 to 9 points more of the valence edge, in one made the lowest empty state another band's, and moved the d states' centre up by up to 0.4 eV and the anion's p down by up to 0.6 in the five where those were compared, while another choice of orbitals often changes a share by 10 to 60% of itself."}, "notes": ["Our DFT code projects the states on free atoms' orbitals, made orthogonal by Löwdin's method, and our own script averages over energy, so counts and shares are approximate.", "A shell's centre is the mean energy of the middle 80% of its filled states, over all its element's atoms, and its marks are the means around their 10% and 90% points. Its count includes its share of the bonds, so a formally empty shell has one too.", "What a shell has below the lowest energy that is counted, as in the 2s bands of N, O and F, is left out, so its count can be short.", "In our tests against measurement (in arXiv:1505.05245 and arXiv:2007.11150), r²SCAN put the d states of Zn and Cd 1.6 to 3.2 eV too high.", "Energies are from the valence-band top, and states are counted down to −12 eV, or −17 for Zn 3d and Ge 4s. A shell may have gaps between its marks, so its centre is a mean and needn't be a level. Weight in a distant band can pull a mark far out, and the centre too.", "The U lowers the filled states of the shell that it acts on and raises the empty ones, so these figures depend on its size.", "The shares of the highest filled and the lowest empty state are means over any states that are degenerate with them. Those within 0.3 eV can differ, since a flatter band nearby can outweigh that state.", "The remaining notes are on the crystal's structure and ground state.", "In our tests on oxides of divalent Mn or Ni, the gap in r²SCAN with a U was mostly too narrow, by up to 1.8 eV.", "r²SCAN+U can choose the wrong magnetic order, or give one to a crystal that really has none."], "caution": "Some of these results are doubtful; see the notes after them.", "values": {"filled_shells": {"Zn 3d": {"electrons_per_atom": 9.9, "centre_eV": -5.27, "lower_mark_eV": -6.2, "upper_mark_eV": -3.3}, "Mn 3d": {"electrons_per_atom": 5.2, "centre_eV": -2.07, "lower_mark_eV": -4.5, "upper_mark_eV": -0.2}, "Ge 4s": {"electrons_per_atom": 0.5, "centre_eV": -8.11, "lower_mark_eV": -8.4, "upper_mark_eV": -5.7}, "Ge 4p": {"electrons_per_atom": 1.0, "centre_eV": -5.32, "lower_mark_eV": -6.7, "upper_mark_eV": -3.0}, "O 2p": {"electrons_per_atom": 5.2, "centre_eV": -3.82, "lower_mark_eV": -6.7, "upper_mark_eV": -1.5}}, "shares_within_0.3_eV_of_the_valence_band_top_percent": {"Mn 3d": 53, "O 2p": 41, "Zn 3d": 1, "Ge 4p": 1, "the rest": 4}, "shares_within_0.3_eV_of_the_conduction_band_bottom_percent": {"Ge 4s": 14, "O 2p": 10, "Ge 4p": 2, "the rest": 73}, "shares_of_the_highest_filled_state_percent": {"Mn 3d": 51, "O 2p": 44, "Zn 3d": 1, "the rest": 3}, "shares_of_the_lowest_empty_state_percent": {"Ge 4s": 14, "O 2p": 6, "Ge 4p": 1, "the rest": 78}}, "structure": {"cell": {"a": 10.696, "b": 6.187, "c": 4.971}, "sites": [["Zn", "4a", 0, 0, 0], ["Mn", "4c", 0.2231, 0.25, 0.489], ["Ge", "4c", 0.4094, 0.25, 0.9307], ["O", "4c", 0.0577, 0.25, 0.7363], ["O", "4c", 0.4115, 0.25, 0.2805], ["O", "8d", 0.1596, 0.5255, 0.2686]], "relaxed_in": "r²SCAN+U (U = 1.7 eV on Mn)", "starting_structure": "a calculated one from the Materials Project"}, "ground_state": {"method": "r²SCAN+U", "program": "our DFT code", "energy_above_hull_meV_per_atom": 23, "magnetic_order": "antiferromagnetic"}, "notes_on_the_results": {"notes": ["The rest of the states lies in shells that aren't named, such as most elements' outer s, or in no orbital, as between the atoms. At the conduction-band bottom it is so large that the named shells are a poor description. Most metals' empty p shells aren't projected on, so their neighbours' counts and shares take in part of that weight."]}, "run_times": {"this_property": ["Our DFT code, r²SCAN+U single point with density of states (28 atoms, 60 k-points, 594-point k-mesh for the density of states, spin-polarised): 3.4 min on 16 vCPUs (AMD EPYC)."]}}